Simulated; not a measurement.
{"material": "amorphous SiO₂/largely crystalline HfO₂ with an oxide layer of 50% Ce and 50% Nb", "family": "dipole layers between amorphous silica and largely crystalline hafnia", "design": {"dopant": "Nb", "codopant": "Ce", "share": 50}, "added_cations_1e14_per_cm2": {"Ce": 3.63, "Nb": 3.63}, "method": "Learned potentials made this structure. NEP89 quenched the two films, and PET-MAD relaxed them, and then, with every mass set to 25 u, melted the middle of the stack at 5000 K, held it at 3200 K for 4.5 ps, cooled it to 1400 K in 9 ps and then to 100 K, and relaxed it. r²SCAN at 500 eV (PAW, Γ point, dipole correction) then relaxed it for up to 12 steps, towards 0.12 eV/Å. Atoms tagged 0 stayed where the potentials put them, and those tagged 2 moved as one body. The undoped stacks' and crystalline oxides' values were calculated beforehand in the DFT code, with the same PAW files. A threshold shift is the vacuum step of a blank, which is the same stack with a layer of HfO₂, less this stack's.", "check_against_measurements": "This method missed its check: for six elements, differences between mean shifts were 0.32 V off, where 0.25 was allowed and predicting no change gives 0.44. That supports a large change's direction, and not its size. The other quantities are unchecked. No measured shift was compared for Ce. No measured shift was compared for Nb.", "limits": "There is no silicon channel, gate metal or fixed charge, and the layer was put at the interface by hand. The potentials have no explicit long-range electrostatics. PET-MAD's energies favour large dipoles more than r²SCAN's do, so it probably exaggerates differences between layers. The slab's free faces can set its gap. The melt's height is fixed by an assumed volume for each oxide, which the added thickness mostly repeats.", "note": "This is one small glass. Its step scatters from glass to glass by 0.6 to 1.2 V, depending on the layer, so only the mean of many is a prediction. A state's shares are as the DFT code divides it among the atoms, and another division would give other shares.", "zero_of_the_shifts": "The blank only adds HfO₂ to HfO₂, which should shift nothing, yet its vacuum step lies 0.26 ± 0.05 V from that of the stack with no layer, for an unknown cause. So the zero of these shifts is unsure by about that much, and those from the blank were mostly more negative than the measured ones.", "threshold_shift_of_all_cells_V": {"mean": -0.477, "standard_error": 0.052, "cells": 123, "mean_from_the_stack_with_no_layer": -0.204}, "r2SCAN": {"vacuum_step_hafnia_less_silica_eV": -1.678, "slab_gap_eV": 1.663, "highest_filled_state_shares": {"Si": 0.01, "O": 0.89, "Hf": 0.01, "Nb": 0.02, "Ce": 0.08}, "lowest_empty_state_shares": {"Si": 0.0, "O": 0.04, "Hf": 0.0, "Nb": 0.0, "Ce": 0.95}, "threshold_shift_V": 0.437, "largest_force_left_eV_per_angstrom": 0.11, "dopants": {"Ce": {"effective_coordination_number": 4.64, "oxygen_bond_angstrom": 2.2, "share_of_its_oxygens_on_Si": 0.42, "share_of_its_oxygens_on_Hf": 0.37}, "Nb": {"effective_coordination_number": 4.68, "oxygen_bond_angstrom": 1.92, "share_of_its_oxygens_on_Si": 0.37, "share_of_its_oxygens_on_Hf": 0.26}}, "Si_O_Si_bridges": 41, "oxygens_on_one_Si": 14, "O_O_bonds": 0}, "structure_from_the_learned_potentials": {"cell_angstrom": [10.5, 10.5, 30.0], "elements": "Si Si O O O O Si Si O Si Si Si O O Si O O O O O Si Si Si O Si Si O O Si Si O Si O O O O O Si Si O O O O O O O O O O O Si O Si O O O Si O O O Si O O O O O O O O Si Si O O O O O Hf Hf Hf O O O Hf O O O O O Hf O Hf O Hf O O O O Hf O O Hf O Hf Hf Hf O O Hf Hf O Hf O O O O O Hf O O O O O Hf Hf Hf O Hf O Hf O O O O O O Hf O O O O O Hf O Hf O O O Nb O Nb Ce O Nb O O O O Nb Ce Ce Ce O O O O O O O O O", "tags": "11101110100010000010101010011111000100001110011001001010010111100110010111211111121212222121212112221222111211222212111221212112221111222222112111111111111111111111111111", "positions_angstrom": [[0.639, 0.357, 13.72], [8.123, 1.118, 9.413], [1.766, 5.616, 9.696], [2.651, 1.291, 7.425], [7.544, 9.483, 12.621], [6.791, 7.002, 12.744], [4.011, 8.297, 12.012], [8.625, 1.405, 6.316], [4.283, 8.308, 13.62], [2.862, 2.906, 7.356], [1.826, 6.92, 8.709], [10.411, 3.842, 6.266], [8.775, 4.354, 18.696], [6.499, 3.457, 7.589], [7.624, 4.631, 7.633], [4.256, 3.054, 6.434], [7.015, 5.874, 6.809], [8.949, 10.359, 5.893], [3.513, 6.81, 11.622], [7.37, 8.236, 5.768], [8.38, 9.536, 13.996], [3.783, 0.12, 7.463], [2.223, 4.093, 10.077], [3.461, 9.398, 6.432], [6.869, 8.264, 11.764], [7.291, 8.768, 8.974], [8.755, 1.414, 7.959], [6.284, 4.372, 11.491], [7.184, 3.924, 12.832], [7.521, 3.931, 10.474], [7.861, 0.333, 14.876], [4.928, 7.464, 17.434], [2.096, 7.242, 5.562], [6.136, 8.044, 8.084], [7.091, 1.838, 5.83], [3.406, 0.864, 18.922], [9.135, 4.276, 7.179], [0.604, 6.722, 6.05], [6.324, 7.329, 6.62], [3.176, 3.6, 8.814], [2.083, 10.173, 14.067], [6.573, 2.489, 13.368], [7.293, 2.405, 9.937], [7.843, 4.937, 9.197], [9.776, 2.42, 5.684], [7.657, 8.031, 10.366], [1.62, 8.346, 9.442], [1.421, 3.504, 6.849], [3.222, 7.095, 7.885], [8.519, 3.804, 11.823], [3.409, 7.758, 6.407], [8.639, 8.682, 8.015], [3.261, 5.474, 12.534], [4.869, 7.239, 5.898], [2.959, 9.379, 11.435], [10.0, 7.893, 5.785], [8.78, 8.806, 6.366], [1.477, 0.423, 9.958], [7.026, 10.352, 9.222], [3.04, 4.24, 11.48], [0.508, 1.458, 10.744], [4.525, 5.337, 13.567], [1.013, 2.975, 10.312], [5.224, 0.85, 7.238], [3.758, 9.966, 8.924], [5.397, 2.354, 16.115], [7.423, 4.74, 14.23], [0.204, 5.249, 5.429], [0.657, 6.54, 7.667], [2.47, 9.659, 9.918], [5.748, 2.313, 6.717], [9.46, 1.046, 10.369], [6.266, 6.078, 20.82], [6.256, 2.481, 20.862], [7.954, 2.476, 24.565], [6.258, 0.756, 18.962], [7.537, 5.949, 19.122], [4.865, 4.219, 20.42], [4.836, 7.732, 20.462], [6.216, 9.39, 20.846], [3.476, 4.166, 18.923], [2.704, 5.98, 24.559], [10.222, 7.761, 20.424], [10.396, 2.479, 24.508], [2.23, 7.513, 15.324], [7.956, 5.974, 24.56], [2.698, 9.48, 24.563], [10.35, 7.731, 22.552], [9.101, 7.728, 24.138], [10.189, 6.438, 16.071], [6.514, 9.476, 23.038], [0.979, 2.387, 20.878], [9.102, 0.725, 24.14], [2.123, 5.651, 17.078], [7.627, 4.222, 22.749], [4.62, 0.43, 14.546], [8.743, 0.75, 18.935], [3.848, 0.727, 24.138], [5.1, 0.726, 22.554], [7.629, 0.723, 22.752], [2.263, 2.562, 19.26], [5.101, 7.725, 22.551], [3.848, 7.728, 24.135], [3.85, 4.228, 24.14], [10.134, 0.691, 20.48], [8.96, 9.441, 20.623], [0.948, 4.259, 19.054], [1.265, 5.98, 23.032], [7.522, 9.577, 19.163], [6.095, 7.737, 18.666], [6.514, 5.974, 23.037], [7.628, 7.727, 22.75], [5.1, 4.226, 22.555], [10.352, 0.727, 22.552], [1.001, 9.516, 20.885], [10.397, 5.98, 24.505], [2.231, 5.896, 19.084], [6.295, 4.239, 18.967], [3.749, 2.503, 20.772], [2.378, 7.731, 22.744], [2.379, 0.73, 22.747], [3.687, 9.405, 20.414], [6.513, 2.473, 23.038], [7.519, 2.525, 19.112], [1.262, 9.48, 23.033], [8.957, 6.03, 20.604], [4.827, 0.769, 20.41], [10.392, 9.48, 24.508], [1.265, 2.479, 23.035], [2.703, 2.48, 24.564], [8.825, 7.711, 18.743], [7.97, 9.538, 17.194], [0.988, 6.011, 20.892], [1.15, 7.758, 18.973], [5.139, 9.476, 24.506], [9.101, 4.224, 24.136], [5.145, 2.476, 24.512], [5.147, 5.98, 24.511], [7.95, 9.476, 24.571], [2.379, 4.229, 22.749], [4.932, 8.514, 16.197], [10.064, 4.291, 20.447], [10.351, 4.225, 22.55], [2.269, 9.57, 18.892], [0.688, 1.223, 12.35], [3.717, 6.043, 20.565], [8.269, 2.418, 16.998], [3.16, 9.002, 15.199], [2.759, 3.84, 15.156], [9.071, 7.88, 16.673], [8.84, 4.486, 16.207], [0.137, 4.089, 15.326], [1.566, 5.363, 15.359], [10.431, 9.135, 16.615], [8.952, 2.556, 20.564], [2.694, 9.903, 16.83], [7.744, 6.225, 16.965], [6.142, 1.368, 14.831], [5.892, 6.538, 14.621], [9.674, 0.687, 16.841], [2.913, 1.895, 15.783], [0.433, 1.268, 15.054], [1.736, 2.344, 17.284], [1.934, 5.676, 13.462], [0.782, 0.517, 18.813], [5.11, 6.07, 16.674], [8.161, 8.193, 14.914], [9.947, 9.751, 13.653], [3.657, 7.626, 18.473], [5.392, 8.7, 11.277]]}, "structure_after_r2SCAN": {"cell_angstrom": [10.5, 10.5, 30.0], "elements": "Si Si O O O O Si Si O Si Si Si O O Si O O O O O Si Si Si O Si Si O O Si Si O Si O O O O O Si Si O O O O O O O O O O O Si O Si O O O Si O O O Si O O O O O O O O Si Si O O O O O Hf Hf Hf O O O Hf O O O O O Hf O Hf O Hf O O O O Hf O O Hf O Hf Hf Hf O O Hf Hf O Hf O O O O O Hf O O O O O Hf Hf Hf O Hf O Hf O O O O O O Hf O O O O O Hf O Hf O O O Nb O Nb Ce O Nb O O O O Nb Ce Ce Ce O O O O O O O O O", "tags": "11101110100010000010101010011111000100001110011001001010010111100110010111211111121212222121212112221222111211222212111221212112221111222222112111111111111111111111111111", "positions_angstrom": [[0.611, 0.473, 13.567], [8.102, 1.121, 9.4], [1.756, 5.627, 9.694], [2.651, 1.291, 7.425], [7.468, 9.573, 12.504], [6.796, 7.04, 12.677], [4.015, 8.294, 11.884], [8.625, 1.405, 6.316], [4.281, 8.317, 13.493], [2.862, 2.906, 7.356], [1.826, 6.92, 8.709], [10.411, 3.842, 6.266], [8.745, 4.52, 18.462], [6.499, 3.457, 7.589], [7.624, 4.631, 7.633], [4.256, 3.054, 6.434], [7.015, 5.874, 6.809], [8.949, 10.359, 5.893], [3.557, 6.804, 11.471], [7.37, 8.236, 5.768], [8.358, 9.678, 13.836], [3.783, 0.12, 7.463], [2.194, 4.099, 10.036], [3.461, 9.398, 6.432], [6.859, 8.292, 11.693], [7.291, 8.768, 8.974], [8.755, 1.414, 7.959], [6.207, 4.408, 11.399], [7.074, 3.976, 12.755], [7.472, 3.93, 10.435], [7.858, 0.471, 14.718], [4.891, 7.625, 17.262], [2.096, 7.242, 5.562], [6.136, 8.044, 8.084], [7.091, 1.838, 5.83], [3.328, 1.032, 18.723], [9.135, 4.276, 7.179], [0.604, 6.722, 6.05], [6.324, 7.329, 6.62], [3.176, 3.6, 8.814], [2.052, 10.288, 13.902], [6.439, 2.547, 13.27], [7.256, 2.401, 9.916], [7.843, 4.937, 9.197], [9.776, 2.42, 5.684], [7.696, 8.022, 10.342], [1.596, 8.36, 9.408], [1.421, 3.504, 6.849], [3.222, 7.095, 7.885], [8.437, 3.823, 11.803], [3.409, 7.758, 6.407], [8.639, 8.682, 8.015], [3.246, 5.509, 12.422], [4.869, 7.239, 5.898], [2.937, 9.381, 11.384], [10.0, 7.893, 5.785], [8.78, 8.806, 6.366], [1.454, 0.44, 9.894], [7.026, 10.352, 9.222], [2.994, 4.22, 11.45], [0.488, 1.502, 10.637], [4.488, 5.374, 13.472], [0.956, 3.012, 10.185], [5.224, 0.85, 7.238], [3.758, 9.966, 8.924], [5.294, 2.427, 15.979], [7.318, 4.798, 14.142], [0.204, 5.249, 5.429], [0.657, 6.54, 7.667], [2.442, 9.673, 9.873], [5.748, 2.313, 6.717], [9.438, 1.059, 10.352], [6.24, 6.249, 20.58], [6.236, 2.653, 20.621], [7.936, 2.651, 24.326], [6.203, 0.916, 18.724], [7.504, 6.115, 18.894], [4.848, 4.404, 20.186], [4.808, 7.909, 20.251], [6.194, 9.566, 20.621], [3.459, 4.35, 18.691], [2.686, 6.156, 24.319], [10.195, 7.92, 20.193], [10.377, 2.654, 24.268], [2.192, 7.654, 15.138], [7.938, 6.15, 24.32], [2.679, 9.655, 24.323], [10.331, 7.907, 22.312], [9.082, 7.903, 23.898], [10.171, 6.563, 15.892], [6.495, 9.651, 22.798], [0.959, 2.532, 20.625], [9.083, 0.9, 23.9], [2.108, 5.807, 16.862], [7.608, 4.398, 22.509], [4.587, 0.458, 14.412], [8.682, 0.931, 18.734], [3.829, 0.902, 23.898], [5.081, 0.901, 22.314], [7.61, 0.899, 22.512], [2.25, 2.771, 19.042], [5.082, 7.9, 22.311], [3.829, 7.904, 23.895], [3.832, 4.403, 23.9], [10.106, 0.85, 20.243], [8.935, 9.6, 20.392], [0.924, 4.438, 18.832], [1.246, 6.156, 22.792], [7.486, 9.753, 18.958], [6.069, 7.916, 18.455], [6.496, 6.15, 22.797], [7.609, 7.902, 22.51], [5.081, 4.402, 22.315], [10.333, 0.902, 22.312], [0.985, 9.681, 20.649], [10.378, 6.155, 24.265], [2.203, 6.076, 18.862], [6.27, 4.408, 18.726], [3.733, 2.689, 20.544], [2.359, 7.906, 22.504], [2.361, 0.906, 22.507], [3.667, 9.578, 20.196], [6.495, 2.648, 22.798], [7.482, 2.688, 18.895], [1.243, 9.656, 22.793], [8.92, 6.193, 20.38], [4.782, 0.939, 20.179], [10.373, 9.656, 24.268], [1.246, 2.654, 22.795], [2.684, 2.655, 24.324], [8.798, 7.855, 18.521], [7.97, 9.691, 16.996], [0.958, 6.189, 20.654], [1.102, 7.915, 18.728], [5.12, 9.651, 24.266], [9.083, 4.4, 23.896], [5.126, 2.651, 24.272], [5.128, 6.155, 24.271], [7.931, 9.652, 24.331], [2.36, 4.404, 22.509], [4.927, 8.638, 16.008], [10.029, 4.465, 20.215], [10.332, 4.4, 22.31], [2.239, 9.718, 18.674], [0.72, 1.369, 12.24], [3.687, 6.22, 20.343], [8.203, 2.557, 16.767], [3.142, 9.134, 15.007], [2.639, 3.968, 14.996], [9.058, 8.025, 16.475], [8.774, 4.61, 16.016], [0.044, 4.236, 15.099], [1.474, 5.546, 15.171], [10.406, 9.283, 16.326], [8.931, 2.732, 20.332], [2.677, 10.051, 16.628], [7.684, 6.396, 16.724], [6.081, 1.423, 14.73], [5.826, 6.624, 14.529], [9.66, 0.826, 16.661], [2.835, 2.038, 15.599], [0.392, 1.396, 14.884], [1.626, 2.451, 17.109], [1.901, 5.811, 13.296], [0.672, 0.561, 18.539], [5.047, 6.19, 16.581], [8.169, 8.325, 14.74], [9.913, 9.887, 13.446], [3.616, 7.819, 18.273], [5.394, 8.705, 11.159]]}, "run_times": ["melt and quench of 2 cells with the learned potential PET-MAD, 64 runs (170 atoms): 2,594 to 6,460 s each on 4 vCPUs (AMD EPYC, Intel Xeon).", "r²SCAN relaxation, 128 runs (170 atoms): 470 to 13,228 s each on 16 vCPUs (AMD EPYC, Intel Xeon).", "HSE06 single point, 4 runs (170 atoms): 803 to 1,091 s each on 16 vCPUs (AMD EPYC)."]}